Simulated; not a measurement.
{"formula": "Y4Sc3", "space_group": "C2/m", "property": "relaxed structure and formation energy", "method": {"name": "r²SCAN", "program": "dft", "known_error": "On alloys and other crystals with few anions or none in our tests, it missed measured formation enthalpies by 0.05 eV per atom and volumes by 1.5% on average. Its competing phases and elements may have used any of our builds. Put on one zero, their energies agreed within 0.13 meV per atom in nine of ten, but about one magnetic run in fifty ended in another state."}, "notes": ["A learned potential took the relaxation's first steps, and DFT finished it. No distortion of lower symmetry was looked for, except any that an order of spins or orbitals brings, so the crystal may be unstable against one.", "The hull is built from a list of measured and predicted phases of these elements, in the same method. Most of those were relaxed by a learned potential and then loosely by DFT, which in a few left the potential's cell as it was.", "In our tests the cohesive energies of 22 transition metals missed by 0.4 eV per atom on average, and a compound carries its elements' errors in proportion.", "The states at the Fermi level are averaged over about 0.1 eV.", "A label such as Y1 counts that element's sites, in the structure's order.", "The formation energy is relative to hcp Y (ferromagnetic in r²SCAN, unlike the real metal; the moments lower that metal by about 40 meV per Y atom) and hcp Sc (ferromagnetic in r²SCAN, unlike the real metal; the moments lower that metal by about 40 meV per Sc atom).", "Our list of phases has no other structure of this formula, so none was compared.", "r²SCAN can give a metal moments that are too large, or that the real one lacks, and can choose the wrong order."], "values": {"formation_energy_eV_per_atom": 0.096, "energy_above_hull_meV_per_atom": 96, "cohesive_energy_eV_per_atom": 3.98, "band_gap_eV": 0.0, "states_at_fermi_level_per_eV_per_atom": 1.21, "unenhanced_sommerfeld_coefficient_mJ_per_K2_per_mol_of_atoms": 2.86, "density_g_per_cm3": 3.9, "volume_Å3_per_atom": 29.83, "magnetic_order": "antiferromagnetic", "kind_of_order_is_decided_in_this_method": true, "net_moment_μB_per_formula_unit": 0.0, "dimensions_of_bonding": 3, "is_polar": false, "nearest_neighbours_Å": {"Y–Sc": 3.36, "Sc–Sc": 3.38}, "neighbours": {"Y1": "4 Sc (1 at 3.40, 1 at 3.43 and 2 at 3.45 Å) and 8 Y at 3.46 to 3.59 Å [cuboctahedron]", "Y2": "6 Sc at 3.36 to 3.57 Å and 6 Y (1 at 3.46, 3 at 3.53 and 2 at 3.59 Å) [cuboctahedron]", "Sc1": "6 Sc (2 at 3.38 and 4 at 3.62 Å) and 6 Y (4 at 3.39 and 2 at 3.40 Å) [cuboctahedron]", "Sc2": "7 Y at 3.36 to 3.57 Å and 5 Sc (1 at 3.38, 2 at 3.39 and 2 at 3.62 Å) [cuboctahedron]"}, "lowest_mixture_of_other_formulas": [{"formula": "Y", "share_of_atoms": 0.571}, {"formula": "Sc", "share_of_atoms": 0.429}], "energy_above_that_mixture_meV_per_atom": 96}, "structure": {"cell": {"a": 11.135, "b": 5.104, "c": 7.377, "beta": 94.93}, "sites": [["Y", "4i", 0.1452, 0, 0.4246], ["Y", "4i", 0.4317, 0, 0.2754], ["Sc", "2a", 0, 0, 0], ["Sc", "4i", 0.2814, 0, 0.8604]], "relaxed_in": "r²SCAN", "before_relaxation": {"source": "a calculated one from the Alexandria database", "space_group": "C2/m", "cell": {"a": 10.905, "b": 4.876, "c": 7.654, "beta": 97.79}, "sites": [["Y", "4i", 0.1444, 0, 0.4239], ["Y", "4i", 0.4308, 0, 0.2721], ["Sc", "2a", 0, 0, 0], ["Sc", "4i", 0.2816, 0, 0.8637]]}}, "run_times": {"relaxation_and_ground_state": ["The learned potential PET-MAD, first guess at the structure, which DFT may not use (7 atoms): 16 s on 4 vCPUs (AMD EPYC).", "r²SCAN single point, 17 runs (7 atoms): from 19 s (192 k-points, light settings) to 3.2 min (192 k-points, spin-polarised, light settings) on 4 vCPUs (Intel Xeon), summing to 25 min.", "r²SCAN single point, 25 runs (spin-polarised): from 13 s to 2.4 min (both of those: 14 atoms, 96 k-points, light settings) on 16 vCPUs, summing to 18 min.", "r²SCAN relaxation, 3 runs (spin-polarised): from 27 s (7 atoms, 200 k-points, 4 steps) to 73 s (14 atoms, 96 k-points, 5 steps) on 16 vCPUs (Intel Xeon), summing to 2.3 min.", "r²SCAN single point with band energies (14 atoms, 256 k-points, bands at 181 k-points, spin-polarised): 39 s on 16 vCPUs (AMD EPYC).", "Together these used 7.2 vCPU-hours."]}}